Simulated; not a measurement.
{"formula": "Nb4Ni5Sn5", "space_group": "I-4", "property": "relaxed structure and formation energy", "method": {"name": "r²SCAN", "program": "dft", "known_error": "On alloys and other crystals with few anions or none in our tests, it missed measured formation enthalpies by 0.05 eV per atom and volumes by 1.5% on average. Its competing phases and elements may have used any of our builds. Put on one zero, their energies agreed within 0.13 meV per atom in nine of ten, but about one magnetic run in fifty ended in another state."}, "notes": ["A learned potential took the relaxation's first steps, and DFT finished it. No distortion of lower symmetry was looked for, except any that an order of spins or orbitals brings, so the crystal may be unstable against one.", "The values with spin–orbit coupling rest on a further run, with no atom moved. All the others leave it out.", "The hull is built from a list of measured and predicted phases of these elements, in the same method. Most of those were relaxed by a learned potential and then loosely by DFT, which in a few left the potential's cell as it was.", "In our tests the cohesive energies of 22 transition metals missed by 0.4 eV per atom on average, and a compound carries its elements' errors in proportion.", "A label such as Ni1 counts that element's sites, in the structure's order.", "The formation energy is relative to bcc Nb, ferromagnetic fcc Ni and grey Sn.", "Our list of phases has no other structure of this formula, so none was compared.", "In an intermetallic compound, boride, carbide or silicide of a transition metal, the gap in r²SCAN can be too wide as well as too narrow."], "caution": "Some of these results are doubtful; see the notes after them.", "structure": {"cell": {"a": 9.359, "c": 5.948}, "sites": [["Nb", "8g", 0.098, 0.1994, 0.2544], ["Ni", "2a", 0, 0, 0], ["Ni", "8g", 0.1073, 0.7132, 0.4772], ["Sn", "2c", 0, 0.5, 0.25], ["Sn", "8g", 0.09, 0.2193, 0.7568]], "relaxed_in": "r²SCAN", "before_relaxation": {"source": "a calculated one from the Open Quantum Materials Database", "space_group": "I-4", "cell": {"a": 9.422, "c": 5.978}, "sites": [["Nb", "8g", 0.0985, 0.1994, 0.2545], ["Ni", "2a", 0, 0, 0], ["Ni", "8g", 0.107, 0.7131, 0.4775], ["Sn", "2c", 0, 0.5, 0.25], ["Sn", "8g", 0.0897, 0.2189, 0.7573]]}}, "values": {"formation_energy_eV_per_atom": -0.296, "energy_above_hull_meV_per_atom": 0, "cohesive_energy_eV_per_atom": 4.96, "band_gap_eV": 0.67, "gap_is_direct": false, "least_direct_gap_eV": 0.9, "density_g_per_cm3": 8.02, "volume_Å3_per_atom": 18.61, "magnetic_order": "none", "formation_energy_with_spin_orbit_eV_per_atom": -0.295, "band_gap_with_spin_orbit_eV": 0.67, "least_direct_gap_with_spin_orbit_eV": 0.84, "dimensions_of_bonding": 3, "is_polar": false, "nearest_neighbours_Å": {"Nb–Ni": 2.47, "Ni–Sn": 2.54}, "neighbours": {"Nb": "4 Ni at 2.47 to 2.57 Å and 6 Sn at 2.94 to 3.14 Å", "Ni1": "4 Nb at 2.57 Å and 4 Sn at 2.65 Å", "Ni2": "3 Nb (1 at 2.47, 1 at 2.52 and 1 at 2.53 Å) and 4 Sn (2 at 2.54, 1 at 2.56 and 1 at 2.61 Å)", "Sn1": "4 Ni at 2.61 Å and 4 Nb at 2.96 Å", "Sn2": "4 Ni (2 at 2.54, 1 at 2.56 and 1 at 2.65 Å) and 5 Nb at 2.94 to 3.14 Å"}, "shortest_distances_of_other_pairs_Å": {"Sn–Sn": 3.9}, "lowest_mixture_of_other_formulas": [{"formula": "Ni6Sn5", "space_group": "C2/c", "share_of_atoms": 0.556, "formation_energy_eV_per_atom": -0.226, "structure_is_from": "our own calculations"}, {"formula": "Nb3Sn", "space_group": "Pm-3n", "share_of_atoms": 0.309, "formation_energy_eV_per_atom": -0.226, "structure_is_from": "the Materials Project"}, {"formula": "Nb2Ni2Sn", "space_group": "P4_2/mnm", "share_of_atoms": 0.134, "formation_energy_eV_per_atom": -0.255, "structure_is_by_analogy": true}], "energy_above_that_mixture_meV_per_atom": -66}, "notes_on_the_results": {"notes": ["With a gap as narrow as this crystal's, r²SCAN can put the wrong valley lowest, as it does in Ge.", "The relaxed crystal is itself among the listed phases, one from OQMD.", "No moments survive from a start with parallel spins.", "The band gap is indirect, from the zone-boundary point k = (0.5, 0, 0.5) to the zone-boundary point k = (0.5, 0.5, 0). The least direct gap lies at a point near k = (1, 0, 0.12). Here k is in the reciprocal axes of the conventional cell."]}, "run_times": {"relaxation_and_ground_state": ["The learned potential PET-OMat, first guess at the structure, which DFT may not use (14 atoms): 11 s on 4 vCPUs (AMD EPYC).", "r²SCAN single point, 4 runs (14 atoms): from 12 s (45 k-points) to 37 s (192 k-points) on 4 vCPUs, summing to 92 s.", "r²SCAN relaxation (14 atoms, 81 k-points, 4 steps): 21 s on 4 vCPUs (AMD EPYC 9R45).", "r²SCAN single point with band energies, 4 runs (14 atoms, 96 k-points): from 26 s (bands at 60 k-points) to 61 s (bands at 30 k-points) on 4 vCPUs, summing to 2.5 min.", "r²SCAN+SOC single point with band energies (14 atoms, 45 k-points, bands at 10 k-points): 55 s on 4 vCPUs (Intel Xeon 6975P-C).", "Together these used 22 vCPU-minutes."]}}